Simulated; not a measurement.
{"formula": "KSbO3", "space_group": "R-3", "property": "lattice thermal conductivity", "of": {"temperature_K": 600}, "method": {"name": "the phonons' Boltzmann equation with three-phonon, four-phonon and isotope scattering, and wave-like tunnelling between branches, on forces from r²SCAN", "program": "The DFT code, phono3py 4.13 and FourPhonon 1.3, with our own scripts for the force constants", "known_error": "In our test of r²SCAN near 300 K on 44 crystals that are bonded in three dimensions, it lay typically 13% above single crystals' measured values and 50% above polycrystals', and one in ten was off by a factor of 2."}, "notes": ["The crystal is taken as perfectly ordered, and any mixing of its elements on one kind of site, as in a solid solution, would usually lower the conductivity, and greatly if their masses differ widely.", "The conductivity is a mean over directions, for the perfect lattice as it is at 0 K, whether or not that survives to this temperature.", "The force constants were fitted to the forces in 142 randomly displaced supercells, with Born charges found by perturbation theory with r²SCAN.", "The strongest bonds set the cubic forces' share, which says little of a loosely held atom.", "The carriers' medians are weighted by the heat that each mode carries, and that of the free path needn't be the product of the other two. These medians follow whichever modes still carry the heat, so more scattering can raise them.", "The carriers' speed along a direction is only its part that way, and the figures that name no direction are of the mean.", "Branches are counted from the lowest at each wavevector.", "The phonons' mesh has 1,089 wavevectors, and a listed mode's share of the heat is that of all its equivalent wavevectors together. The modes nearest Γ also stand for the longer waves that the mesh misses, so their shares, and those of the lowest frequencies, depend on the mesh.", "Tunnelling between branches is in the conductivity, and is left out of the shares of the heat and of the medians.", "Wavevectors q are in the reciprocal axes of the conventional cell.", "The values leave out spin–orbit coupling.", "The remaining notes are on the crystal's structure and ground state.", "A real form can lie above another if it is made at high pressure or temperature. DFT can also misrank two forms, as r²SCAN puts rutile above anatase, and hcp Co above bcc.", "The gap in r²SCAN is typically 20 to 30% too narrow, by our tests."], "caution": "The crystal's structure or ground state is in some doubt; see the notes after the results.", "values": {"conductivity_W_per_m_K": 3.2, "conductivity_by_axis_W_per_m_K": {"a": 4.0, "b": 4.0, "c": 1.4}, "isotopically_pure_conductivity_W_per_m_K": 3.2, "conductivity_in_100_nm_grains_W_per_m_K": 2.5, "conductivity_by_axis_within_one_100_nm_grain_W_per_m_K": {"a": 3.2, "b": 3.2, "c": 1.1}, "frequency_below_which_heat_is_carried_in_100_nm_grains_cm-1": {"50%": 72, "90%": 284}, "percent_of_heat_by_the_lowest_three_branches_in_100_nm_grains": 73, "lattice_thermal_diffusivity_mm2_per_s": 1.3, "isochoric_heat_capacity_MJ_per_m3_K": 2.5, "heat_carriers": {"median_free_path_nm": 15, "median_speed_km_per_s": 3.1, "median_lifetime_ps": 4.8, "percent_of_heat_capacity_that_carries_half_the_heat": 0.92}, "heat_carriers_along_the_best_direction": {"median_speed_km_per_s": 2.5, "median_lifetime_ps": 4.4, "percent_of_heat_capacity_that_carries_half_the_heat": 0.61}, "heat_carriers_along_the_worst_direction": {"median_speed_km_per_s": 1.9, "median_lifetime_ps": 6.4, "percent_of_heat_capacity_that_carries_half_the_heat": 0.3}, "frequency_below_which_heat_is_carried_cm-1": {"50%": 66, "90%": 246}, "percent_of_heat_by_frequency_cm-1": {"0 to 50": 39, "50 to 100": 38, "100 to 150": 7, "150 to 200": 4, "200 to 250": 2, "250 to 300": 3, "300 to 350": 3, "over 350": 4}, "percent_of_heat_by_branch": {"1": 18, "2": 26, "3": 35, "4": 2, "5": 2, "6": 1, "7 to 30": 16}, "modes_that_carry_the_most_heat": [{"branch": 3, "at": "q = (1/11, 0, 0)", "equivalent_wavevectors": 6, "frequency_cm-1": 41, "speed_km_per_s": 6.3, "lifetime_ps": 29, "percent_of_heat": 10.9}, {"branch": 2, "at": "q = (1/11, 0, 0)", "equivalent_wavevectors": 6, "frequency_cm-1": 22, "speed_km_per_s": 3.3, "lifetime_ps": 33, "percent_of_heat": 3.4}, {"branch": 3, "at": "q = (1/11, 1/11, 0)", "equivalent_wavevectors": 6, "frequency_cm-1": 69, "speed_km_per_s": 5.8, "lifetime_ps": 11, "percent_of_heat": 2.7}, {"branch": 3, "at": "q = (1/11, 0, 1/3)", "equivalent_wavevectors": 6, "frequency_cm-1": 46, "speed_km_per_s": 5.8, "lifetime_ps": 7.6, "percent_of_heat": 2.1}, {"branch": 3, "at": "q = (0, 1/11, 1/3)", "equivalent_wavevectors": 6, "frequency_cm-1": 44, "speed_km_per_s": 5.6, "lifetime_ps": 7.9, "percent_of_heat": 2.0}, {"branch": 3, "at": "q = (2/11, 0, 0)", "equivalent_wavevectors": 6, "frequency_cm-1": 81, "speed_km_per_s": 5.9, "lifetime_ps": 8.1, "percent_of_heat": 1.9}, {"branch": 2, "at": "q = (1/11, 0, 1/3)", "equivalent_wavevectors": 6, "frequency_cm-1": 27, "speed_km_per_s": 3.2, "lifetime_ps": 20, "percent_of_heat": 1.7}, {"branch": 2, "at": "q = (0, 1/11, 1/3)", "equivalent_wavevectors": 6, "frequency_cm-1": 28, "speed_km_per_s": 3.1, "lifetime_ps": 21, "percent_of_heat": 1.7}], "heat_capacity_weighted_anharmonic_linewidth_percent_of_frequency": 3.6, "cubic_forces_at_classical_thermal_displacements_percent_of_harmonic": 19, "four_phonon_percent_of_heat_carrying_phonons_scattering": 10, "tunnelling_percent_of_conductivity": 11}, "structure": {"cell": {"a": 5.397, "c": 18.313}, "sites": [["K", "6c", 0, 0, 0.1416], ["Sb", "6c", 0, 0, 0.336], ["O", "18f", 0.0049, 0.4, 0.9379]], "relaxed_in": "r²SCAN", "starting_structure": "a calculated one from the Materials Project"}, "ground_state": {"method": "r²SCAN", "program": "dft", "energy_above_hull_meV_per_atom": 6, "magnetic_order": "none"}, "notes_on_the_results": {"notes": ["The conductivity would be 11% higher without four-phonon scattering, and unchanged in the relaxation-time approximation.", "Our own correction for the longest sound waves, which phono3py's mesh samples poorly, gives 11% of the conductivity.", "The grains' walls are taken to scatter every phonon. The conductivity in grains includes 0.34 W/(m K) of tunnelling, which was calculated again with the walls' scattering added to the modes' widths. The values by axis within one grain include tunnelling.", "Tunnelling isn't calculated again for the mean values without four-phonon scattering and with one isotope of each element, but is held at 0.34 W/(m K).", "By the fitted force constants, the lowest optical mode at Γ is 132 cm⁻¹, moving the atoms mostly perpendicular to c, with 81% of its kinetic energy on K and 15% on Sb; and the lowest mode of the waves that double the cell, at q = (0, 0, 3/2), is 47 cm⁻¹, moving the atoms mostly perpendicular to c, with 70% of its kinetic energy on Sb and 25% on O. A mode can be low because its atoms are heavy, so these shares needn't show which atom is held most loosely.", "A separate calculation of its harmonic spectrum, by frozen waves, found no imaginary mode at its own wavevectors.", "The remaining notes are on the crystal's structure and ground state.", "The crystal lies 6 meV per atom above another structure of this formula, a measured one (COD 1011292) in space group Pn-3."]}, "run_times": {"this_property": ["Drawing of randomly displaced supercells: 2 s on 4 vCPUs (Intel Xeon).", "r²SCAN single point, 132 runs: from 9 s (30 atoms, 6 k-points) to 21 s (50 atoms, 6 k-points) on 4 vCPUs (AMD EPYC), summing to 36 min.", "r²SCAN single point, 14 runs (50 atoms): from 7 s to 10 s (both of those: 2×2×2 k-mesh) on 16 vCPUs (AMD EPYC), summing to 1.9 min.", "r²SCAN DFPT permittivity and Born charges with their ground state (10 atoms, 81 k-points, further k-points of its own for the field's response): 9 s on 16 vCPUs (AMD EPYC).", "phono3py and FourPhonon, phonon Boltzmann transport with three-phonon scattering and randomly sampled four-phonon processes, after a fit of force constants to given forces (10 atoms, 1,089 three-phonon q-points): 4.1 min on 16 vCPUs (AMD EPYC).", "Together these used 4.0 vCPU-hours."]}}